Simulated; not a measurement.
{"formula": "InSn", "space_group": "P4/mmm", "property": "electric field gradients and quadrupole couplings", "method": {"name": "r²SCAN", "program": "dft", "known_error": "In our tests on 74 crystals, 83 quadrupole couplings of various elements lay typically 10% from the measured ones, and within 25% four times in five, though small ones can be far off."}, "notes": ["The gradients are for atoms at rest. Vzz is the tensor's principal value of largest size. A coupling is the size of eQVzz/h, for the isotope's tabulated quadrupole moment Q (Stone, IAEA, INDC(NDS)-0833, 2021).", "Spin–orbit coupling is left out, which can move the gradients at and beside In and Sn. In our tests it moved some heavy elements' by next to nothing, and Bi's in Bi₂Se₃ by over half.", "The remaining notes are on the crystal's structure and ground state.", "r²SCAN puts grey tin, the reference for Sn, about 0.1 eV per atom too far below white tin, the metal (against the real difference in Mehl et al., arXiv:2010.07168). So a metal's formation energy can be about 0.1 eV too high for each Sn atom, as our fit to measured intermetallics also finds, with a wide scatter. That changes its energy above the hull only where elemental Sn is a competing phase."], "caution": "Some of these results are doubtful; see the notes after them.", "values": {"sites": {"In": {"Vzz_1e21_V_per_m2": 4.16, "asymmetry": 0.0, "Vzz_axis": "along c", "isotope": "115In", "quadrupole_coupling_size_MHz": 77.6, "highest_NQR_line_MHz": 12.9}, "Sn": {"Vzz_1e21_V_per_m2": 6.11, "asymmetry": 0.0}}}, "structure": {"cell": {"a": 3.172, "c": 5.377}, "sites": [["In", "1a", 0, 0, 0], ["Sn", "1d", 0.5, 0.5, 0.5]], "relaxed_in": "r²SCAN", "starting_structure": "a calculated one from the Alexandria database"}, "ground_state": {"method": "r²SCAN", "program": "dft", "energy_above_hull_meV_per_atom": 121, "magnetic_order": "none"}, "notes_on_the_results": {"notes": ["By Löwdin's projections, In's p orbital along the axis of Vzz holds 0.52 electrons, and the two across it 0.58 each on average. These counts move charge from anions to cations, so they compare only between sites with like neighbours, and to about 0.03 electron. In our tests an imbalance of under 0.2 electron followed the gradient poorly.", "At Sn, a coarser mesh of k-points may change the gradient by up to a quarter, or by 0.04 × 10²¹ V/m² where it is small."]}, "run_times": {"this_property": ["r²SCAN single point with electric field gradients, 2 runs (2 atoms): 16 s (7,128 k-points) and 34 s (18,144 k-points) on 4 vCPUs (Intel Xeon).", "r²SCAN single point (2 atoms, 3,872 k-points): 13 s on 4 vCPUs (Intel Xeon).", "Together these used 4.2 vCPU-minutes."]}}